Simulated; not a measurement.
{"property": "capture of carriers at a defect's level", "host": "rutile TiO₂", "formula": "TiO2", "space_group": "P4_2/mnm", "defect": "Tc on a site of Ti", "symbol": "Tc_Ti", "level": "(+1/0)", "series": ["Capture at the levels of Tc_Ti in rutile TiO₂", "Capture at the (+1/0) level of Tc_Ti in rutile TiO₂, alone and with a neighbouring defect", "Capture at the (+1/0) level of defects on a site of Ti in rutile TiO₂", "Capture at the (+1/0) level of Tc on a cation's site, in several hosts"], "method": "Every value is calculated by DFT, and not measured, in our plane-wave PAW DFT code. Each is under its method's name: the screened hybrid HSE06; DD-r²SCAN, which is r²SCAN with a share of 1/ε∞ = 0.143 of unscreened exact exchange; the middle-range hybrid HISS; or plain r²SCAN, whose gap is too narrow. The cell has 144 sites, on r²SCAN's lattice, with one mean-value k-point and smooth cutoffs centred on 510 eV (HSE06 and HISS) and 540 eV (DD-r²SCAN and r²SCAN). Each charge's start came from a search of many sites, shapes and spins in r²SCAN and HSE06. HSE06 relaxed those starts. To find two states that a downhill path joins, one charge's structure is then given the other charge and relaxed. Each method relaxed both states at those spins, and followed each along the line through the minima, with closed shells kept unpolarised. Lower electronic states were searched for at both minima's structures, and not at the other points. The points take a looser SCF tolerance than the default, which moved a test's energy by under 0.2 meV. Where the carrier leaves its orbital on the defect, the difference of the two curves is extended as a straight line. Levels have Kumagai and Oba's correction (Phys. Rev. B 89, 195205), and count from that method's own band edges. The ions beyond the cell are added, as a second vibration that a point charge displaces, to the relaxation energies, Huang–Rhys factors, light, barriers and cross-sections. Cross-sections follow Alkauskas, Yan and Van de Walle (Phys. Rev. B 90, 075202), on each method's anharmonic curves. All take HSE06's electron–phonon coupling with the bands within 26 meV of the edge, uncorrected for the cell's charge, and a point charge's Sommerfeld factor at HSE06's harmonic mean mass. That analysis is by our own code. There is no spin–orbit coupling, dispersion term, vibrational entropy or narrowing of the gap by vibrations.", "lab_check": {"result": "This kind missed most of the marks that were set before it was compared with measurements. Only its levels passed. The figures are HSE06's, mostly for Si, Ge and GaN, and no gate oxide or silicon nitride was checked.", "levels": "Passed in HSE06 and DD-r²SCAN, and missed in the other two. 55 of 57 were found, and missed by 0.13 eV on average (10% of the gap), and by up to 0.67. DD-r²SCAN's missed by 0.13, HISS's by 0.18 and r²SCAN's by 0.28. Differences within a host missed by 0.14 eV, which is 90% of their mean size, though those over 0.2 eV had the right sign in 93% of pairs. The only three in oxides (Ga₂O₃ and ZnO) were all about 0.4 eV too shallow (34 to 71% of their depth). HSE06's gaps of GaN and AlN are 8% too narrow, and the other hybrids' 5 to 16% too wide. Oxides' gaps may be further off.", "relaxation_energies": "Missed. 20 were too large by 0.17 eV on average (53% of the measured mean), as an offset and not a factor, and the other hybrids' were larger still. In GaN about 0.07 eV of that comes from how the measured ones are defined. Changes within a host were good to 28%, and those over 0.1 eV had the right sign in 96% of pairs. Ten phonon energies were 37% too low, largely as they leave out the ions beyond the cell.", "light": "Missed. All 16 energies were too low, by 0.45 eV on average (17%; DD-r²SCAN's missed by 12% and HISS's by 11%) and by up to 1.3 in ZnO, though changes over 0.2 eV within a host all had the right sign. Ten widths in GaN were within 11% on average, but their order was unreliable.", "cross_sections": "Missed badly. 30 of 44 got a value. The 16 that release under three times their relaxation energy were off by a median factor of 10, and by up to 10⁵. The other 14 were off by a median factor of about 6,000, and by up to 10¹⁰ or more, nearly all too low, as were all 7 at attractive centres.", "barriers": "Missed. The cross-sections' own had a value for only 11, which missed by 0.02 eV on average, or as much as their size. Of the 16 classical barriers on the curves, 8 were under 0.1 eV, and the rest were 0.12 to 2.3 eV. So a high barrier or a small cross-section here doesn't show that the real capture is slow."}, "known_error": "A random sample, of 69 levels of 25 defects, was repeated in HSE06 in a cell about twice as large, at one k-point. In gaps over 2 eV the levels moved by 0.3% of the gap on average, the relaxation energies by 1.5% of their mean and the barriers by 5% of theirs. In narrower gaps those were 1.3%, 7% and 27%, the last mostly in a few cases. Cross-sections typically moved under twofold, but at worst by over 10⁵ (in Ge). By the later, fuller set of those repeats, about one in nine distances between the minima, and one in seven Huang–Rhys factors, moved by 10% or more. Searching 26 crossings in all coordinates changed their barriers by about 20% of their mean, and lowered 5 by over 0.1 eV. In a small cell, VASP's HSE06 repeated 172 sums of the two relaxation energies to 0.3% of their mean in the wider gaps, and to 0.5% in the narrower. In one more it ended in another electronic state, and was 55% higher. A barrier that rests on an extended curve is rough. Searching 47 defects again, with three times the random moves, found a state that was over 0.1 eV lower at 5 of their 154 stable charges (3%), all in oxides.", "definitions": "Q is the mass-weighted distance along the straight line from the higher charge's minimum (x = 0) to the lower's (x = 1). A charge's relaxation energy is its energy at the other's structure above its own minimum. Its phonon energy is from the cell's curvature along Q about that minimum, and its Huang–Rhys factor counts the phonons in its relaxation. A barrier on the curves is the least classical energy at which the two states meet, with the carrier at its band's edge. Tunnelling or a crossing off the line can make a real activation energy far lower, and a repulsive centre's field adds to it. Marcus's is (released − λ)²/4λ, for the mean relaxation energy λ, where the two are within twofold. A capture is inverted if it releases more than the final charge's relaxation energy. Light's energies are vertical ones, between the level and that band's edge. They're given where they lie in the gap and both charges keep the carrier on the defect, and don't show that it glows. A width is at half height, for a Gaussian. It takes one vibration along the line for all those in the cell, and so is narrower than they would give wherever soft and stiff ones both take part. A cross-section is for direct capture by many phonons alone, into one final structure, and is the coefficient over √(3kT/m), with the density-of-states mass. It leaves out capture through excited or hydrogen-like states, other vibrations, Auger capture and light, so a real one can be far larger. The carrier is taken to be in its band, though many oxides trap holes by themselves. A host's atom between the sites, with an empty site beside it, has sometimes just swung aside by about 1 Å, with its bonds whole. A small v is a vacancy.", "notes_with_values_in_HSE06_unless_they_name_another_method": ["This host has a very soft polar vibration, so its values depend more than most on the cell and the lattice.", "In this host HSE06 traps a hole with no defect, about 0.23 eV from its band's edge, and an electron about 0.21 eV from its own. So a defect binds one only by as much as its level is deeper than that.", "Some of these results are doubtful; see the notes after them."], "band_gap_eV": {"HSE06": 3.42, "DD-r²SCAN": 3.47, "HISS": 4.16, "r²SCAN": 2.22}, "level_above_valence_band_eV": {"HSE06": 1.45, "DD-r²SCAN": 1.43, "HISS": 1.62, "r²SCAN": 0.97}, "distance_between_the_minima_u½Å": {"HSE06": 3.2, "DD-r²SCAN": 3.31, "HISS": 2.02, "r²SCAN": 2.08}, "longest_move_of_an_atom_Å": {"HSE06": 0.16, "DD-r²SCAN": 0.14, "HISS": 0.11, "r²SCAN": 0.09}, "part_of_each_relaxation_energy_from_ions_beyond_the_cell_eV": 0.26, "states": [{"charge": 1, "net_spin_μB": 2, "structure_in_HSE06": "One Tc lies on a 6-fold site of Ti, with 6 O at 1.85 to 2.04 Å.", "relaxation_energy_eV": {"HSE06": 0.87, "DD-r²SCAN": 0.83, "HISS": 0.98, "r²SCAN": 0.69}, "phonon_energy_meV": {"HSE06": 25, "DD-r²SCAN": 23, "HISS": 41, "r²SCAN": 31}, "Huang_Rhys_factor": {"HSE06": 27.0, "DD-r²SCAN": 28.0, "HISS": 21.0, "r²SCAN": 17.0}}, {"charge": 0, "net_spin_μB": 3, "structure_in_HSE06": "One Tc lies on a 6-fold site of Ti, with 6 O at 1.99 to 2.00 Å.", "relaxation_energy_eV": {"HSE06": 1.0, "DD-r²SCAN": 0.95, "HISS": 1.11, "r²SCAN": 0.74}, "phonon_energy_meV": {"HSE06": 25, "DD-r²SCAN": 24, "HISS": 41, "r²SCAN": 31}, "Huang_Rhys_factor": {"HSE06": 32.0, "DD-r²SCAN": 32.0, "HISS": 23.0, "r²SCAN": 18.0}}], "electron_capture": {"reaction": "Tc_Ti(+1) + e⁻ → Tc_Ti(0)", "centre": "attractive", "energy_released_eV": {"HSE06": 1.97, "DD-r²SCAN": 2.05, "HISS": 2.54, "r²SCAN": 1.25}, "barrier_rests_on_an_extended_curve_in": "DD-r²SCAN", "barrier_on_the_curves_eV": {"r²SCAN": 0.09}, "Marcus's_barrier_eV": {"HSE06": 0.29, "DD-r²SCAN": 0.37, "HISS": 0.53, "r²SCAN": 0.1}, "emitted_light_eV": {"HSE06": 0.97, "DD-r²SCAN": 1.1, "HISS": 1.43, "r²SCAN": 0.51}, "its_width_at_0_K_eV": {"HSE06": 0.49, "DD-r²SCAN": 0.47, "HISS": 0.59}, "absorbed_light_that_frees_the_carrier_eV": {"HSE06": 2.83, "DD-r²SCAN": 2.88, "HISS": 3.52, "r²SCAN": 1.93}, "doubts_on_the_cross_section": "An attractive centre often captures much faster through its hydrogen-like states.", "direct_multiphonon_cross_section_at_300_K_cm²": {"HSE06": 1.8e-20, "DD-r²SCAN": 3.7e-21, "HISS": 2.2e-22, "r²SCAN": 4e-19}, "its_range_among_the_hybrids_in_decades": 1.9, "in_HSE06": {"coupling_eV_per_u½Å": 0.0005, "coupling_taken_at": "Tc_Ti(0)", "Sommerfeld_factor_at_300_K": 1.1, "coefficient_at_300_K_cm³_per_s": 2.3e-13, "cross_section_cm²": {"150 K": 7.9e-21, "450 K": 4.2e-20}, "its_activation_energy_near_300_K_eV": 0.05}}, "hole_capture": {"reaction": "Tc_Ti(0) + h⁺ → Tc_Ti(+1)", "centre": "neutral", "energy_released_eV": {"HSE06": 1.45, "DD-r²SCAN": 1.43, "HISS": 1.62, "r²SCAN": 0.97}, "barrier_rests_on_an_extended_curve_in": "HSE06, DD-r²SCAN, HISS and r²SCAN", "barrier_on_the_curves_eV": {"r²SCAN": 0.04}, "Marcus's_barrier_eV": {"HSE06": 0.07, "DD-r²SCAN": 0.08, "HISS": 0.08, "r²SCAN": 0.02}, "emitted_light_eV": {"HSE06": 0.59, "DD-r²SCAN": 0.59, "HISS": 0.64, "r²SCAN": 0.28}, "its_width_at_0_K_eV": {"HSE06": 0.43, "DD-r²SCAN": 0.42}, "absorbed_light_that_frees_the_carrier_eV": {"HSE06": 2.45, "DD-r²SCAN": 2.38, "HISS": 2.73, "r²SCAN": 1.71}, "doubts_on_the_cross_section": "With the coupling at Tc_Ti(0) instead, HSE06 gives 3.2e-17 cm².", "direct_multiphonon_cross_section_at_300_K_cm²": {"HSE06": 1.5e-19, "DD-r²SCAN": 1.4e-19, "HISS": 1.2e-19, "r²SCAN": 6.8e-19}, "its_range_among_the_hybrids_in_decades": 0.1, "in_HSE06": {"coupling_eV_per_u½Å": 0.0003, "coupling_taken_at": "Tc_Ti(+1)", "Sommerfeld_factor_at_300_K": 1.0, "coefficient_at_300_K_cm³_per_s": 1.1e-12, "cross_section_cm²": {"150 K": 1.2e-19, "450 K": 1.9e-19}, "its_activation_energy_near_300_K_eV": 0.01}}, "agreement_between_methods": {"the_level_lies": {"in the gap's lower half": "HSE06, DD-r²SCAN, HISS and r²SCAN"}, "the_lower_barrier_on_the_curves_is": {"the hole's": "HSE06, DD-r²SCAN, HISS and r²SCAN"}, "the_electron's_capture_is": {"inverted": "HSE06, DD-r²SCAN, HISS and r²SCAN"}, "the_hole's_capture_is": {"inverted": "HSE06, DD-r²SCAN, HISS and r²SCAN"}, "range_of_λ_among_the_hybrids_as_percent_of_its_mean": 16}, "atoms_in_HSE06": {"orbital_that_takes_the_carrier": "By Löwdin's projections at x = 0.5 and one k-point, which can make like atoms differ, it has 54% on Tc1 (mostly d), 10% on O2 (mostly p), 9% on O3 (mostly p) and 8% on O1 (mostly p), and 1% on the half of the atoms that is furthest from the defect.", "bonds_and_near_distances_that_change_most_Å_from_+1_to_0": ["Ti1–O1 2.080 → 1.916", "O1–Tc1 1.854 → 1.998", "O7–Ti4 2.116 → 1.978", "Ti1–O8 1.846 → 1.968", "Ti3–O2 2.080 → 1.963", "O9–Ti5 2.032 → 1.923"], "columns": "atom | place at x = 0, in Å from the defect's middle | move to x = 1, in Å | moments at x = 0 and 1, in μB | Bader charges likewise", "nearest_atoms": ["Tc1 | 0.00 0.00 0.00 | 0.05 0.06 -0.01 | 1.53 2.31 | 2.48 2.25", "O1 | -1.32 -1.30 -0.01 | -0.04 -0.05 0.00 | 0.06 0.06 | -1.12 -1.19", "O2 | 0.94 -0.80 1.43 | 0.01 -0.05 0.09 | 0.04 0.08 | -1.13 -1.19", "O3 | -0.81 0.96 -1.45 | -0.05 0.01 -0.08 | 0.04 0.08 | -1.15 -1.19", "O4 | 0.96 -0.86 -1.52 | 0.01 0.02 -0.01 | 0.09 0.08 | -1.17 -1.19", "O5 | -0.87 0.96 1.51 | 0.02 0.01 0.01 | 0.09 0.08 | -1.18 -1.19", "O6 | 1.43 1.45 -0.01 | 0.03 0.02 0.00 | 0.02 0.06 | -1.20 -1.19", "Ti1 | -2.33 -2.30 1.51 | 0.12 0.11 -0.02 | 0.01 0.02 | 2.45 2.45", "Ti2 | 2.29 2.35 1.50 | 0.10 0.08 -0.03 | 0.01 0.01 | 2.46 2.45", "Ti3 | 2.36 -2.32 1.46 | -0.06 0.04 0.01 | 0.01 0.02 | 2.45 2.45", "O7 | -3.12 -3.11 -0.01 | -0.02 -0.02 -0.01 | 0.00 0.00 | -1.22 -1.23", "O8 | -3.14 -3.13 2.95 | 0.00 0.00 0.00 | 0.00 0.00 | -1.21 -1.23", "Ti4 | -4.62 -4.61 0.00 | 0.10 0.06 0.00 | 0.00 0.00 | 2.46 2.46", "Ti5 | -4.53 -4.49 5.89 | -0.07 -0.08 0.02 | 0.00 0.00 | 2.46 2.46", "Ti6 | -4.56 -4.61 2.95 | 0.03 0.12 -0.01 | 0.00 0.00 | 2.46 2.46", "O9 | -5.95 -5.94 5.90 | 0.00 0.00 0.00 | 0.00 0.00 | -1.22 -1.23"]}, "curves_in_HSE06": {"columns": "x | Q in u½Å | the cell's energy in eV above its own minimum, of Tc_Ti(+1) | of Tc_Ti(0). Brackets mark a point that the curve leaves out, as one charge's electrons are changing their state there or before it, and a dash one that wasn't obtained.", "points": ["-1.50 | -4.79 | 2.637 | –", "-1.16 | -3.71 | 1.437 | (3.409)", "-0.81 | -2.60 | 0.639 | (2.554)", "-0.45 | -1.43 | 0.173 | 1.591", "0.00 | 0.00 | 0.000 | 0.742", "0.25 | 0.80 | 0.045 | 0.417", "0.50 | 1.60 | 0.171 | 0.187", "0.75 | 2.40 | 0.366 | 0.048", "1.00 | 3.20 | 0.610 | 0.000", "1.43 | 4.57 | (1.122) | 0.157", "1.83 | 5.84 | – | 0.633", "2.20 | 7.01 | – | 1.435", "2.55 | 8.16 | – | 2.635"]}, "host_crystal": {"primitive_cell_Å": ["0.0000 0.0000 2.9532", "4.5962 0.0000 0.0000", "0.0000 4.5962 0.0000"], "supercell_matrix": [[3, 0, 2], [-3, 2, 0], [-3, 0, 2]], "nearest_image_Å": 12.8, "means_over_directions_in_r²SCAN": {"optical_permittivity": 7.0, "static_permittivity": 562.0, "mean_longitudinal_optical_phonon_meV": 95}, "masses_of_one_band_and_valley_in_HSE06": {"electron": {"density_of_states": 0.89, "harmonic_mean": 0.84}, "hole": {"density_of_states": 2.6, "harmonic_mean": 2.6}}}, "notes_on_the_results": {"notes_with_values_in_HSE06_unless_they_name_another_method": ["In HISS the carrier changes its orbital on the defect between the minima. The curves keep to one orbital, so barriers beyond that change are less sure."]}, "run_times": ["HSE06 relaxation and search for lower electronic states in our DFT code, 3 runs (144 atoms): 44 to 69 s each on one H100.", "HSE06 in our DFT code: both charges' relaxations, the points of both curves, and the searches for lower electronic states (144 atoms): 237 s on one H100.", "HSE06 relaxation of the perfect supercell, and band edges in the primitive cell, in our DFT code (144 atoms): 18 s on one H200.", "HSE06 electron–phonon couplings with the band edges in our DFT code (144 atoms): 155 s on one H100.", "DD-r²SCAN in our DFT code: both charges' relaxations, the points of both curves, and the searches for lower electronic states (144 atoms): 312 s on one H100.", "DD-r²SCAN relaxation of the perfect supercell, and band edges in the primitive cell, in our DFT code (144 atoms): 30 s on one H200.", "HISS in our DFT code: both charges' relaxations, the points of both curves, and the searches for lower electronic states (144 atoms): 338 s on one H100.", "HISS relaxation of the perfect supercell, and band edges in the primitive cell, in our DFT code (144 atoms): 29 s on one H100.", "r²SCAN in our DFT code: both charges' relaxations, the points of both curves, and the searches for lower electronic states (144 atoms): 1,333 s on 32 vCPUs (AMD EPYC 9755).", "r²SCAN relaxation of the perfect supercell, and band edges in the primitive cell, in our DFT code (144 atoms): 14 s on 32 vCPUs (AMD EPYC)."]}